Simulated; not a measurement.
{"formula": "CaNi2Si2", "space_group": "P4/nmm", "property": "electric field gradients and quadrupole couplings", "method": {"name": "r²SCAN", "program": "our DFT code", "known_error": "In our tests on 74 crystals, 83 quadrupole couplings of various elements lay typically 10% from the measured ones, and within 25% four times in five, though small ones can be far off."}, "notes": ["The gradients are for atoms at rest. Vzz is the tensor's principal value of largest size. A coupling is the size of eQVzz/h, for the isotope's tabulated quadrupole moment Q (Stone, IAEA, INDC(NDS)-0833, 2021). A site's number counts its element's sites in the structure's order."], "caution": "Some of these results are doubtful; see the notes after them.", "values": {"sites": {"Ca": {"Vzz_1e21_V_per_m2": 1.06, "asymmetry": 0.0, "Vzz_axis": "along c", "isotope": "43Ca", "quadrupole_coupling_size_MHz": 1.05, "highest_NQR_line_MHz": 0.224}, "Ni1": {"Vzz_1e21_V_per_m2": 0.05, "asymmetry": 0.0, "isotope": "61Ni", "quadrupole_coupling_size_MHz": 0.194, "highest_NQR_line_MHz": 0.097}, "Ni2": {"Vzz_1e21_V_per_m2": -1.28, "asymmetry": 0.0, "isotope": "61Ni", "quadrupole_coupling_size_MHz": 5.01, "highest_NQR_line_MHz": 2.51}, "Si1": {"Vzz_1e21_V_per_m2": -3.51, "asymmetry": 0.0}, "Si2": {"Vzz_1e21_V_per_m2": -0.04}}}, "structure": {"origin_choice": 2, "cell": {"a": 3.944, "c": 9.596}, "sites": [["Ca", "2c", 0.25, 0.25, 0.2507], ["Ni", "2a", 0.75, 0.25, 0], ["Ni", "2c", 0.25, 0.25, 0.6279], ["Si", "2b", 0.75, 0.25, 0.5], ["Si", "2c", 0.25, 0.25, 0.8754]], "relaxed_in": "r²SCAN", "starting_structure": "a calculated one from the Alexandria database"}, "ground_state": {"method": "r²SCAN", "program": "our DFT code", "energy_above_hull_meV_per_atom": 20, "magnetic_order": "none"}, "notes_on_the_results": {"notes": ["The gradient at Ni1 and Ni2 is less sure than the known error says. In our repeats of gradients over 0.3 × 10²¹ V/m² that passed our other checks, our DFT code's and VASP's sizes differed by over a quarter at 17 of 48 sites of Ni and 12 of 44 of Ir, against 4% of all others.", "At Ni1, Ni2, Si1 and Si2, a coarser mesh of k-points may change the gradient by up to a quarter, or by 0.04 × 10²¹ V/m² where it is small.", "At Si2 the asymmetry comes out as 0.00. Only Vzz is given as a value, and it shows only that the gradient is near zero, since in a metal so small a one may be mostly the k-mesh's noise.", "The remaining notes are on the crystal's structure and ground state.", "The crystal lies 20 meV per atom above another structure of this formula, one from the Materials Project in space group I4/mmm."]}, "run_times": {"this_property": ["Our DFT code, r²SCAN single point with electric field gradients (10 atoms, 2,700 k-points): 20 s on 16 vCPUs (Intel Xeon).", "Our DFT code, r²SCAN single point with electric field gradients (10 atoms, 1,280 k-points): 56 s on 4 vCPUs (Intel Xeon).", "Together these used 9.1 vCPU-minutes."]}}